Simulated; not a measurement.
{"formula": "Ba5GaIr2O11", "space_group": "Pnma", "property": "relaxed structure and formation energy", "method": {"name": "r²SCAN", "program": "Our DFT code, and our DFT code for spin–orbit coupling, in r²SCAN's locally collinear form", "known_error": "On oxides and halides in our tests, it missed measured formation enthalpies by 0.07 eV per atom and volumes by 1% on average. Its competing phases and elements may have used any of our builds. Put on one zero, their energies agreed within 0.13 meV per atom in nine of ten, but about one magnetic run in fifty ended in another state."}, "notes": ["A learned potential took the relaxation's first steps, and DFT finished it. No distortion of lower symmetry was looked for, except any that an order of spins or orbitals brings, so the crystal may be unstable against one.", "The values with spin–orbit coupling rest on a further run, with no atom moved and the spins started along c. All the others leave it out. In our tests on six compounds, our DFT code and VASP differed by 0.01 eV per atom on average in the coupling's effect on the formation energy.", "The hull is built from a list of measured and predicted phases of these elements, in the same method. Most of those were relaxed by a learned potential and then loosely by DFT, which in a few left the potential's cell as it was.", "In our tests the cohesive energies of 22 transition metals missed by 0.4 eV per atom on average, and a compound carries its elements' errors in proportion.", "A label such as Ba1 counts that element's sites, in the structure's order.", "The formation energy is relative to bcc Ba, α-Ga, fcc Ir and O₂ molecules.", "Our list of phases has no other structure of this formula, so none was compared.", "Its gap is called direct or indirect in the zone of the magnetic cell, which is twice as large as the crystal's primitive cell and folds its bands.", "The magnetic orders were compared without spin–orbit coupling, which is strong on Ir, and can change which is lowest.", "r²SCAN can choose the wrong magnetic order, or give one to a crystal that really has none."], "caution": "Some of these results are doubtful; see the notes after them.", "values": {"formation_energy_eV_per_atom": -2.244, "energy_above_hull_meV_per_atom": 0, "cohesive_energy_eV_per_atom": 5.32, "band_gap_eV": 0.2, "gap_is_direct": false, "least_direct_gap_eV": 0.23, "density_g_per_cm3": 7.17, "volume_Å3_per_atom": 16.05, "magnetic_order": "antiferromagnetic", "kind_of_order_is_decided_in_this_method": true, "net_moment_μB_per_formula_unit": 0.0, "formation_energy_with_spin_orbit_eV_per_atom": -2.254, "band_gap_with_spin_orbit_eV": 0.26, "dimensions_of_bonding": 3, "is_polar": false, "nearest_neighbours_Å": {"Ga–O": 1.8, "Ir–O": 1.92, "Ba–O": 2.5}, "neighbours": {"Ba1": "11 O at 2.67 to 3.11 Å", "Ba2": "11 O at 2.79 to 3.46 Å and 1 Ga at 3.40 Å", "Ba3": "9 O at 2.50 to 3.12 Å", "Ba4": "8 O (6 at 2.53 to 2.80 and 2 at 3.15 Å) [1 more O at 3.75 Å]", "Ba5": "9 O at 2.68 to 2.92 Å", "Ga": "4 O (1 at 1.80, 1 at 1.81 and 2 at 1.84 Å) [GaO₄ tetrahedron, angles 107 to 117°]", "Ir1 and Ir2": "6 O at 1.92 to 2.07 Å and 1 Ir at 2.50 Å [IrO₆ octahedron, angles 81 to 95°]", "O1 and O4": "1 Ir at 1.94 to 1.98 Å and 4 Ba at 2.68 to 2.99 Å", "O2": "1 Ga at 1.81 Å and 4 Ba (1 at 2.50, 1 at 2.71 and 2 at 3.15 Å)", "O3": "1 Ga at 1.80 Å and 5 Ba (1 at 2.53, 3 at 2.90 to 2.92 and 1 at 3.46 Å)", "O5 and O6": "2 Ir at 2.02 to 2.07 Å (75 to 76° apart) and 4 Ba at 2.67 to 3.06 Å", "O7": "1 Ir at 1.92 Å and 5 Ba at 2.64 to 3.12 Å", "O8": "1 Ga at 1.84 Å, 1 Ir at 2.02 Å (Ga–O–Ir 164°) and 4 Ba at 2.74 to 3.15 Å"}, "shortest_distances_of_other_pairs_Å": {"Ba–Ga": 3.31, "Ba–Ir": 3.42, "Ba–Ba": 3.79, "Ga–Ir": 3.82}, "lowest_mixture_of_other_formulas": [{"formula": "Ba20Ga5Ir7O44", "space_group": "Pm", "share_of_atoms": 0.8, "formation_energy_eV_per_atom": -2.284, "structure_is_by_analogy": true}, {"formula": "Ba4Ir3O10", "space_group": "Cmce", "share_of_atoms": 0.128, "formation_energy_eV_per_atom": -1.971, "structure_is_from": "the Materials Project"}, {"formula": "Ba5Ir2O9", "space_group": "P321", "share_of_atoms": 0.072, "formation_energy_eV_per_atom": -2.23, "structure_is_by_analogy": true}], "energy_above_that_mixture_meV_per_atom": -4}, "structure": {"cell": {"a": 18.866, "b": 5.789, "c": 11.166}, "sites": [["Ba", "4c", 0.026, 0.25, 0.1053], ["Ba", "4c", 0.0754, 0.25, 0.4691], ["Ba", "4c", 0.2489, 0.25, 0.8653], ["Ba", "4c", 0.3293, 0.25, 0.5403], ["Ba", "4c", 0.362, 0.25, 0.1841], ["Ga", "4c", 0.1891, 0.25, 0.233], ["Ir", "4c", 0.063, 0.25, 0.7856], ["Ir", "4c", 0.4385, 0.25, 0.7921], ["O", "4c", 0.1497, 0.25, 0.6853], ["O", "4c", 0.2302, 0.25, 0.0867], ["O", "4c", 0.2474, 0.25, 0.3605], ["O", "4c", 0.3988, 0.25, 0.9525], ["O", "4c", 0.471, 0.25, 0.6151], ["O", "8d", 0.0158, 0.0188, 0.6699], ["O", "8d", 0.1007, 0.0162, 0.8889], ["O", "8d", 0.1329, 0.5102, 0.2415]], "relaxed_in": "r²SCAN", "before_relaxation": {"source": "a guess, made by putting other elements into another crystal's structure, and relaxing or resizing it with learned potentials", "space_group": "Pnma", "cell": {"a": 18.845, "b": 5.824, "c": 11.209}, "sites": [["Ba", "4c", 0.0269, 0.25, 0.104], ["Ba", "4c", 0.0709, 0.25, 0.4714], ["Ba", "4c", 0.2481, 0.25, 0.8674], ["Ba", "4c", 0.3298, 0.25, 0.5402], ["Ba", "4c", 0.363, 0.25, 0.1872], ["Ga", "4c", 0.1894, 0.25, 0.2341], ["Ir", "4c", 0.0613, 0.25, 0.7862], ["Ir", "4c", 0.4389, 0.25, 0.7909], ["O", "4c", 0.1475, 0.25, 0.6885], ["O", "4c", 0.2306, 0.25, 0.0879], ["O", "4c", 0.2493, 0.25, 0.3595], ["O", "4c", 0.4033, 0.25, 0.9523], ["O", "4c", 0.4697, 0.25, 0.615], ["O", "8d", 0.0143, 0.0116, 0.6727], ["O", "8d", 0.1002, 0.017, 0.8899], ["O", "8d", 0.1338, 0.5114, 0.2441]]}}, "notes_on_the_results": {"notes": ["Through its 8 to 11 O, each Ba shares faces with 6 to 8 Ba, 0 to 1 Ga and 1 to 5 Ir, edges with 0 to 3 Ba and 0 to 2 Ga, and corners with 7 to 10 Ba, 0 to 1 Ga and 0 to 3 Ir. Through its 4 O, Ga shares a face with 1 Ba, edges with 6 Ba, and corners with 2 Ba and 2 Ir. Through its 6 O, Ir1 shares faces with 7 Ba and 1 Ir, and corners with 5 Ba. Through its 6 O, Ir2 shares faces with 7 Ba and 1 Ir, and corners with 4 Ba and 2 Ga.", "The relaxed crystal is itself among the listed phases, one built by analogy with a form of Ba₅AlIr₂O₁₁.", "Spin–orbit coupling changes the gap by at most a third, and on average narrows the direct gaps by under a third of the least one, so the bands are taken not to be inverted by it.", "Without a U, the gap in r²SCAN of a compound with moments on an open d shell can be several times too narrow.", "The two runs' gaps are 0.26 eV with the coupling and 0.22 eV without it. The gap with the coupling is given as it stands, so its difference from the ground state's own gap includes the change of PAW data. With the coupling, single spins ended up to 30° from their starting order and axis, so its changes include that.", "With spin–orbit coupling, Ir's spin density can point many ways within each atom, and r²SCAN has no unique form for that. The run with it takes the locally collinear form, which follows the spin's direction at each point. The gap and Ir's spin can depend strongly on that choice, and on the code. The projected form, which is our DFT code's default and takes only the spin along one axis, tends to give narrower gaps, and the multicollinear form wider ones. None is known to be the most accurate. We haven't tested this form's energies or densities of states against another code."]}, "run_times": {"relaxation_and_ground_state": ["The learned potential PET-MAD, first guess at the structure, which DFT may not use (76 atoms): 26 s on 4 vCPUs (AMD EPYC).", "Our DFT code, r²SCAN single point, 13 runs: from 17 s (76 atoms, 8 k-points, spin-polarised) to 10 min (152 atoms, 36 k-points, spin-polarised) on 16 vCPUs, summing to 33 min.", "Our DFT code, r²SCAN relaxation (76 atoms, 36 k-points, spin-polarised, 7 steps): 98 s on 16 vCPUs (AMD EPYC).", "Our DFT code, r²SCAN single point with band energies, 2 runs (152 atoms, 36 k-points, spin-polarised): 5.8 min (bands at 36 k-points) and 28 min (bands at 95 k-points) on 16 vCPUs.", "Our DFT code, r²SCAN single point with band energies (152 atoms, 8 k-points, bands at 14 k-points, spin-polarised): 5.7 min on 16 vCPUs (Intel Xeon).", "Our DFT code, r²SCAN+SOC single point with band energies (152 atoms, 8 k-points, bands at 14 k-points, with a search for the band edges over many further k-points): 1.8 h on 32 vCPUs (Intel Xeon).", "Together these used 76 vCPU-hours."]}}